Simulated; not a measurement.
{"material": "GaN with B on 8.33% of the cation sites, as a (0001) film at -1% biaxial strain", "series": ["GaN with 4 X on cation sites, in a cell of 48 formula units, as a film at -1% strain: the element X changes", "Wurtzites with 4 B on cation sites, in a cell of 48 formula units, as a film at -1% strain: the host changes", "GaN with n B on cation sites, in a cell of 48 formula units, as a film at -1% strain: the number n changes", "GaN with 4 B on cation sites, in a cell of 48 formula units, as a film: the strain changes"], "method": "Plane-wave PAW DFT in our DFT code, with static nuclei, in a neutral periodic cell of 48 formula units, Ga44B4N48. Structures were searched with the learned potential PET-MAD, which also proposed the steps, and relaxed on r²SCAN+rVV10's forces at the k-point (¼, ¼, ¼). Values in r²SCAN, PBEsol and LDA are each relaxed again in that functional, on its own lattice, and HSE06's are single points on the r²SCAN+rVV10 structures. Energies, gaps and charges are taken on four k-points that include Γ, after a search for lower electronic states, which also tries spin in the main method, and in the others if the gap is narrow. A gap is between the last filled and the first empty level there, a defect's included. The smooth cutoff is centred at 570 eV, or 510 eV in HSE06. The film is a bulk cell with no surfaces, whose plane is held at this strain from the same composition's stress-free wurtzite phase (positive is tensile). Its height is free. The cations are in one fixed quasi-random arrangement. Coordinations are Hoppe's effective ones, with their weighted bond lengths. The layered structure is the wurtzite's own cell, relaxed with each column's mean buckling held at zero, so it needn't be a minimum. Two cells' levels are lined up by the mean electrostatic potential at their N atoms. There is no vibrational, surface or interface energy.", "known_errors": ["The checks against measurements give mean differences, for r²SCAN+rVV10 unless another method is named. Our marks were set beforehand. A value's is in brackets, and changes between compositions or stresses have to be within 50% of their size, with 80% going the right way.", "The lattice constant a, against AlScN and GaScN films: 0.8% off on 13 values (mark 1%); the changes are 31% off; 9 of 9 go the right way. This met our marks.", "The ratio c/a, against AlScN, AlBN, GaScN and ZnMgO films: 0.9% off on 20 values (mark 1.5%); the changes are 33% off; 12 of 12 go the right way. This met our marks.", "The HSE06 gap, against AlScN, AlBN, AlYN and ZnMgO films: 12% off on 13 values (mark 10%); the changes are 39% off; 7 of 8 go the right way. This missed our marks.", "The dopant's share past which rock salt is lower than wurtzite, against where it first appears in films: 33% off on 4 values (mark 25%). This missed our marks. It's 49% against 35 to 40% in AlScN, 37% against 58% in ZnMgO, and 19% against 30% in AlCrN.", "Other dopants weren't checked, nor the effects of vacancies or strain.", "VASP's r²SCAN+rVV10 differs by 1% on 7 energies (of 339 meV per formula unit on average).", "In undoped crystals, on 33 energies (of 350 meV per formula unit on average), the differences from the RPA are 3% for r²SCAN+rVV10, 5% for r²SCAN, 9% for PBEsol, 6% for LDA and 4% for HSE06.", "A doped cell's stress-free phases are searched twice, the second time harder. So a lower form may remain.", "Another quasi-random arrangement of the dopants changed 36 energies between phases by 5% on average, and 27 meV per formula unit at most."], "energy_over_the_wurtzite_phase_meV_per_formula_unit": {"layered hexagonal (held flat)": {"r²SCAN+rVV10": 521.9, "r²SCAN": 502.0, "PBEsol": 503.4, "LDA": 536.0, "HSE06": 508.5, "methods_agree_on_the_sign": "yes"}}, "lowest_of_these": {"r²SCAN+rVV10": "wurtzite", "r²SCAN": "wurtzite", "PBEsol": "wurtzite", "LDA": "wurtzite", "HSE06": "wurtzite"}, "changes": {"from": "GaN with B on 8.33% of the cation sites, as a (0001) film at 0% biaxial strain", "the layered hexagonal (held flat) phase's energy over the wurtzite phase's, in meV per formula unit": {"r²SCAN+rVV10": 37.2, "r²SCAN": 31.9, "PBEsol": 34.7, "LDA": 38.5, "HSE06": 32.3, "methods_agree_on_the_sign": "yes"}, "the wurtzite phase's gap, in eV": {"r²SCAN+rVV10": 0.04, "r²SCAN": 0.04, "PBEsol": 0.04, "LDA": 0.04, "HSE06": 0.05, "methods_agree_on_the_sign": "yes"}, "the wurtzite phase's last filled and first empty levels, in eV": {"HSE06": [0.02, 0.08]}}, "phases": {"wurtzite": {"search": "PET-MAD relaxed 17 starts, of which 17 kept this phase, and r²SCAN+rVV10 refined 1.", "r²SCAN+rVV10": {"a_A": 3.094, "c_A": 5.119, "c_over_a": 1.654, "mean_u": 0.3747, "least_and_most_buckling_of_a_column_A": [0.58, 0.78], "volume_per_cation_site_A3": 21.21, "by_element": {"Ga": {"coordination": 4.0, "bond_A": 1.929, "bader_charge_e": 1.67}, "B": {"coordination": 3.9, "bond_A": 1.639, "bader_charge_e": 2.21}, "N": {"coordination": 3.7, "bond_A": 1.879, "bader_charge_e": -1.71}}, "mean_stress_in_the_plane_GPa": -5.0}, "r²SCAN": {"a_A": 3.1, "c_A": 5.128}, "PBEsol": {"a_A": 3.098, "c_A": 5.127}, "LDA": {"a_A": 3.07, "c_A": 5.084}, "gap_eV": {"r²SCAN+rVV10": 2.62, "r²SCAN": 2.62, "PBEsol": 2.14, "LDA": 2.38, "HSE06": 3.54}}, "layered hexagonal (held flat)": {"r²SCAN+rVV10": {"a_A": 3.094, "c_A": 5.331, "c_over_a": 1.723, "mean_u": 0.5, "least_and_most_buckling_of_a_column_A": [0.0, 0.0], "volume_per_cation_site_A3": 22.09, "by_element": {"Ga": {"coordination": 3.2, "bond_A": 1.845, "bader_charge_e": 1.69}, "B": {"coordination": 3.0, "bond_A": 1.47, "bader_charge_e": 2.29}, "N": {"coordination": 2.7, "bond_A": 1.755, "bader_charge_e": -1.74}}, "mean_stress_in_the_plane_GPa": -18.0}, "r²SCAN": {"a_A": 3.1, "c_A": 5.434}, "PBEsol": {"a_A": 3.098, "c_A": 5.358}, "LDA": {"a_A": 3.07, "c_A": 5.283}, "gap_eV": {"r²SCAN+rVV10": 2.75, "r²SCAN": 2.69, "PBEsol": 2.22, "LDA": 2.49, "HSE06": 3.62}, "last_filled_and_first_empty_levels'_shifts_from_the_wurtzite_phase_eV": {"HSE06": [-0.21, -0.13]}}}, "r²SCAN+rVV10_structure_of_the_wurtzite_phase": {"cell_A": [[9.281, 0.0, 0.0], [0.0, 10.717, 0.0], [0.0, 0.0, 10.237]], "fractional_positions": {"Ga": "0.0008 0.9975 0.0011; 0.1685 0.2500 0.0009; 0.9983 0.1667 0.2503; 0.1733 0.4173 0.2560; 0.0068 0.0002 0.5011; 0.1746 0.2473 0.5005; 0.9996 0.1656 0.7522; 0.1752 0.4167 0.7434; 0.0015 0.4994 0.0010; 0.1695 0.7505 0.0005; 0.9958 0.6672 0.2506; 0.1723 0.9180 0.2576; 0.0088 0.5021 0.5016; 0.1762 0.7476 0.5018; 0.9989 0.6678 0.7520; 0.1727 0.9172 0.7435; 0.3344 0.9999 0.9989; 0.4981 0.2565 0.9925; 0.3381 0.1629 0.2549; 0.4985 0.4247 0.2536; 0.4926 0.2540 0.5051; 0.3367 0.1691 0.7440; 0.3359 0.4984 0.9908; 0.5018 0.7487 0.0058; 0.3388 0.6598 0.2554; 0.5001 0.9129 0.2566; 0.4960 0.7468 0.4938; 0.3396 0.6575 0.7441; 0.4965 0.9165 0.7435; 0.6641 0.0004 0.0003; 0.8326 0.2517 0.0018; 0.6645 0.1700 0.2503; 0.8292 0.4255 0.2519; 0.6583 0.0034 0.5012; 0.8336 0.2527 0.5012; 0.6631 0.1742 0.7511; 0.8263 0.4181 0.7503; 0.6598 0.5021 0.9989; 0.8278 0.7472 0.0067; 0.8276 0.9116 0.2522; 0.6551 0.5028 0.4985; 0.8290 0.7483 0.4946; 0.6607 0.6608 0.7493; 0.8296 0.9146 0.7502", "B": "0.3355 0.9991 0.5003; 0.4991 0.4173 0.7383; 0.3397 0.4949 0.4997; 0.6643 0.6667 0.2500", "N": "0.9992 0.9949 0.1911; 0.1699 0.2485 0.1913; 0.0021 0.1695 0.4377; 0.1938 0.4241 0.4492; 0.9992 0.9974 0.6885; 0.1657 0.2483 0.6867; 0.9996 0.1661 0.9406; 0.1665 0.4160 0.9325; 0.0038 0.4989 0.1905; 0.1706 0.7500 0.1918; 0.0037 0.6709 0.4377; 0.1927 0.9247 0.4484; 0.9998 0.4998 0.6891; 0.1703 0.7461 0.6888; 0.9986 0.6684 0.9416; 0.1685 0.9171 0.9330; 0.3372 0.9975 0.1851; 0.4996 0.2576 0.1849; 0.3366 0.1427 0.4465; 0.4753 0.4247 0.4425; 0.3359 0.0034 0.6618; 0.4996 0.2743 0.6938; 0.3340 0.1656 0.9327; 0.4988 0.4192 0.9066; 0.3338 0.4991 0.1782; 0.5206 0.7390 0.1997; 0.3345 0.6386 0.4474; 0.4761 0.9244 0.4465; 0.3552 0.4879 0.6719; 0.5012 0.7493 0.6809; 0.3356 0.6670 0.9343; 0.4989 0.9144 0.9340; 0.6638 0.0011 0.1898; 0.8317 0.2556 0.1897; 0.6620 0.1728 0.4389; 0.8323 0.4223 0.4408; 0.6641 0.0052 0.6886; 0.8340 0.2509 0.6884; 0.6656 0.1680 0.9385; 0.8301 0.4193 0.9396; 0.6630 0.5234 0.1947; 0.8088 0.7375 0.1976; 0.6634 0.6677 0.4123; 0.8314 0.9197 0.4398; 0.6425 0.4890 0.6899; 0.8280 0.7453 0.6838; 0.6648 0.6670 0.9348; 0.8317 0.9144 0.9398"}}, "run_times": ["one phase's search with PET-MAD, and its r²SCAN+rVV10 relaxations in our DFT code (96 atoms): 140 s on 4 vCPUs (AMD EPYC).", "one phase's search with PET-MAD, and its r²SCAN+rVV10 relaxations in our DFT code (96 atoms): 143 s on 8 vCPUs (Intel Xeon).", "one phase's r²SCAN+rVV10 relaxations in our DFT code as a clamped film, with starts and steps from PET-MAD (96 atoms): 142 s on 8 vCPUs (AMD EPYC).", "one route's r²SCAN+rVV10 relaxations and elastic bands in our DFT code, with starts and steps from PET-MAD (96 atoms): 1,866 s on 8 vCPUs (Intel Xeon).", "r²SCAN+rVV10 single points in our DFT code, with a search for lower electronic states and Bader charges (96 atoms): 472 s on 8 vCPUs (AMD EPYC).", "the phases, bands and saddle relaxed again in r²SCAN, in our DFT code, with steps from PET-MAD (96 atoms): 1,023 s on 8 vCPUs (AMD EPYC).", "r²SCAN single points in our DFT code, with a search for lower electronic states (96 atoms): 88 s on 8 vCPUs (AMD EPYC).", "the phases, bands and saddle relaxed again in PBEsol, in our DFT code, with steps from PET-MAD (96 atoms): 399 s on 8 vCPUs (AMD EPYC).", "PBEsol single points in our DFT code, with a search for lower electronic states (96 atoms): 93 s on 8 vCPUs (AMD EPYC).", "the phases, bands and saddle relaxed again in LDA, in our DFT code, with steps from PET-MAD (96 atoms): 979 s on 8 vCPUs (Intel Xeon).", "LDA single points in our DFT code, with a search for lower electronic states (96 atoms): 81 s on 8 vCPUs (Intel Xeon).", "HSE06 single points in our DFT code, with a search for lower electronic states (96 atoms): 747 s on 16 vCPUs (AMD EPYC)."]}